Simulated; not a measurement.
{"formula": "RaSrBiAt", "space_group": "R3m", "property": "relaxed structure and formation energy", "method": {"name": "r²SCAN+rVV10", "program": "dft", "known_error": "On compounds with a large volume per atom in our tests, it missed measured formation enthalpies by 0.06 eV per atom and volumes by 1.7% on average."}, "notes": ["A learned potential took the relaxation's first steps, and DFT finished it. No distortion of lower symmetry was looked for, except any that an order of spins or orbitals brings, so the crystal may be unstable against one.", "The values with spin–orbit coupling rest on a further run, with no atom moved. All the others leave it out. In our tests on four compounds of Pb, formation energies lay 0.12 eV per atom below measured enthalpies on average without the coupling, and 0.03 below with it.", "The hull is built from a list of measured and predicted phases of these elements, in the same method. Most of those were relaxed by a learned potential and then loosely by DFT, which in a few left the potential's cell as it was.", "Our list of phases has no other structure of this formula, so none was compared.", "Nearly all the compounds of At and Ra from which the hull is built are copies of like elements' compounds, so a missing competing phase is likelier than usual.", "Spin–orbit coupling, left out unless a result names it, is strong in At. In our r²SCAN tests it raised four astatides' formation energies by 0.2 eV per At atom, lowered KAtF₄'s by as much, and narrowed the astatides' gaps by up to 0.9 eV.", "Its two gaps alone don't show whether spin–orbit coupling has inverted the bands.", "Without spin–orbit coupling, the gap in r²SCAN+rVV10 of a compound of Pb, Bi or Po can be far wider than the real one, as it is in PbTe and Bi₂Te₃.", "With spin–orbit coupling a gap in r²SCAN+rVV10 is usually too narrow, unless the bands are inverted, so it needn't be nearer the real one than the gap without."], "structure": {"cell": {"a": 5.093, "c": 24.869}, "sites": [["Ra", "3a", 0, 0, 0], ["Sr", "3a", 0, 0, 0.4756], ["Bi", "3a", 0, 0, 0.7454], ["At", "3a", 0, 0, 0.2321]], "relaxed_in": "r²SCAN+rVV10", "before_relaxation": {"source": "a guess, made by putting other elements into another crystal's structure, with its cell estimated from like compounds, by learned potentials and a fit to DFT's volumes", "space_group": "R3m", "cell": {"a": 5.105, "c": 25.253}, "sites": [["Ra", "3a", 0, 0, 0], ["Sr", "3a", 0, 0, 0.4713], ["Bi", "3a", 0, 0, 0.7427], ["At", "3a", 0, 0, 0.2212]]}}, "values": {"formation_energy_eV_per_atom": -1.371, "energy_above_hull_meV_per_atom": 18, "band_gap_eV": 1.06, "gap_is_direct": true, "least_direct_gap_eV": 1.06, "density_g_per_cm3": 6.53, "volume_Å3_per_atom": 46.55, "magnetic_order": "none", "formation_energy_with_spin_orbit_eV_per_atom": -1.31, "band_gap_with_spin_orbit_eV": 0.57, "least_direct_gap_with_spin_orbit_eV": 0.57, "dimensions_of_bonding": 3, "is_polar": true, "nearest_neighbours_Å": {"Sr–Bi": 3.34, "Ra–Bi": 3.53, "Sr–At": 3.69}, "neighbours": {"Ra": "3 Bi at 3.53 Å and 3 At at 3.87 Å", "Sr": "3 Bi at 3.34 Å and 3 At at 3.69 Å", "Bi": "3 Sr at 3.34 Å and 3 Ra at 3.53 Å", "At": "3 Sr at 3.69 Å and 3 Ra at 3.87 Å [AtSr₃Ra₃ octahedron, angles 82 to 95°]"}, "lowest_mixture_of_other_formulas": [{"formula": "Sr8Bi5At", "space_group": "I-4", "share_of_atoms": 0.438, "formation_energy_eV_per_atom": -1.224, "structure_is_by_analogy": true}, {"formula": "Ra2BiAt", "space_group": "R-3m", "share_of_atoms": 0.375, "formation_energy_eV_per_atom": -1.383, "structure_is_by_analogy": true}, {"formula": "RaAt2", "space_group": "P-62m", "share_of_atoms": 0.188, "formation_energy_eV_per_atom": -1.79, "structure_is_by_analogy": true}], "energy_above_that_mixture_meV_per_atom": 18}, "notes_on_the_results": {"notes": ["The formation energy is relative to bcc Ra, fcc Sr (ferromagnetic in r²SCAN+rVV10, unlike the real metal; the moments lower that metal by about 8 meV per Sr atom), rhombohedral Bi and solid At₂ (a calculated form, as the solid has never been made).", "The relaxed crystal is itself among the listed phases, one built by analogy with a form of BaSrBiI.", "Astatine and radium have no stable isotopes, so this crystal is radioactive.", "No moments survive from a start with parallel spins.", "The band gap is direct, at Γ."]}, "run_times": {"relaxation_and_ground_state": ["The learned potential PET-MAD, first guess at the structure, which DFT may not use (4 atoms): 25 s on 4 vCPUs (Intel Xeon).", "r²SCAN+rVV10 single point, 2 runs (4 atoms): 34 s (32 k-points) and 35 s (49 k-points, spin-polarised) on 4 vCPUs (Intel Xeon).", "r²SCAN+rVV10 relaxation, 2 runs (4 atoms): 1.8 min (242 k-points, 7 steps) and 2.1 min (49 k-points, 12 steps) on 4 vCPUs (Intel Xeon).", "r²SCAN+rVV10 single point with band energies, 2 runs (4 atoms, 49 k-points): 19 s (bands at 35 k-points) and 20 s (bands at 3 k-points) on 4 vCPUs (Intel Xeon).", "r²SCAN+rVV10+SOC single point with band energies (4 atoms, 32 k-points, bands at 8 k-points): 43 s on 4 vCPUs (Intel Xeon).", "r²SCAN+rVV10+SOC single point with band energies (4 atoms, 32 k-points, with a search for the band edges over many further k-points): 38 s on 16 vCPUs (Intel Xeon).", "Together these used 37 vCPU-minutes."]}}